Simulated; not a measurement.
{"step": "MoO(acac)2(OH)* → MoO2(acac)2* + H*", "abbreviations": {"acac": "acetylacetonate, C5H7O2"}, "face": "Mo(321)", "about": "Part of a network of reactions for the thermal atomic layer deposition of Mo on itself. The slab was cut from the crystal at rev-vdW-DF2's lattice (a = 3.149 Å), and is 8.2 Å thick, with its lowest 45% of atoms held. It has narrow (110) terraces, between close-packed steps. In rev-vdW-DF2's tests of this slab with Cl, CO and an adatom, a finer k-mesh than the energies' moved an energy of adsorption by up to 0.02 eV (0.9%), a wider cell (where the site was the same) by 0.010 eV (0.5%), and more held layers by 0.007 eV (0.4%), where the percentages are of those energies' mean size.", "method": "Plane-wave PAW DFT in our DFT code. rev-vdW-DF2 made the structures and vibrations, from starts that learned potentials proposed, and r²SCAN+rVV10, optB88-vdW and RPBE are single points on those structures. optB88-vdW is close kin to rev-vdW-DF2, so their agreement shows little, and RPBE has no dispersion, so it binds large fragments too weakly. A star marks what is adsorbed. Each fragment is alone in its cell on a clean face, where a film that grows is crowded and rough. Energies are electronic, with no zero-point energy unless they say so. The slab is Mo99, with its lowest 45 atoms held, in a cell of 1.67 nm² by 27.5 Å, with a dipole correction. Its k-mesh is 2×2 shifted for structures and 2×2 shifted for energies, which are extrapolated from a Gaussian smearing of 0.2 eV. Each energy had a search for lower electronic states. rev-vdW-DF2's also tested for a magnet, and the other methods have spin only where it found one. Wavenumbers are with the slab held still, so by the reduced mass the stretch of a bond to one of its atoms is too low, by up to about half where that atom is much the lighter. Reactants and products are each at their lowest found, and apart, from runs that aren't among those timed here. For a metal complex that any cycle doses, a whole silane, H2, O2, O3 and N2O, that is only among the forms in which it lands from the gas. Atoms count as bonded within 1.22 times the sum of their covalent radii plus 0.1 Å, and hollows of different stacking aren't told apart.", "search": "The learned potential PET-MAD began 18 scans and 40 guesses with the bonds half made, and refined the lowest, which it also tried at 24 other places. Another learned potential climbed from 32 copies of the lowest tops. DFT tried 3 of the lowest paths, and a lower one may exist. Moves between sites and conformers are taken to be faster than the step. One calculator jumped between all these structures, which is the likely cause of any warning on its trajectory's energy.", "known_errors": ["Against 15 barriers of small molecules on Ru, Rh, Ir and NiAl, derived from measurements (three are those of functionals that match molecular beams, one of them RPBE), the mean absolute error was 0.41 eV (46% of the mean size) in rev-vdW-DF2, 0.50 (55%) in r²SCAN+rVV10, 0.35 (39%) in optB88-vdW and 0.16 (18%) in RPBE. On average rev-vdW-DF2 put the 7 from the gas 0.56 eV (77%) too low, the 5 splittings on the surface 0.29 eV (31%) too low and the 3 recombinations 0.28 eV (22%) too high. In rev-vdW-DF2, 29 differences between them of over 0.2 eV (0.87 on average) were 58% off, and 86% had the right sign. So rev-vdW-DF2 missed our pass mark (0.2 eV and 25%, with differences under 50% off and 85% right in sign). RPBE met it. Trends between faces are barely tested. No measured case had a halogen, a precursor or a large ligand, or was on Mo or a silicide.", "In all 26 whole reactions that were checked against tabulated enthalpies (of metal halides, carbonyls and RuO₄), all four methods put the way from the gaseous precursor to the film too far uphill, by a mean 1.6 to 1.9 eV a molecule (47% to 57% of the mean size). Their spread doesn't show this error, and how it's shared among the steps is unknown.", "A random 162 steps were searched again on PET-MAD alone, about three times as hard and from another seed. In rev-vdW-DF2 its top was over 0.1 eV lower (about 14% of a typical barrier) in 24, and that much higher in 11. Only 10 of the lower ones were converged saddles that lead to the products, and those were at most 0.5 eV lower.", "As a test of the program alone, VASP made r²SCAN+rVV10 single points on the same structures for 1099 steps of smaller fragments without spin. Its barriers differed from our DFT code's by a mean 0.004 eV (0.6% of their mean size), and by at most 0.03."], "outcome": "The top is a saddle that was converged on DFT's forces, with a negative curvature along its mode. DFT relaxations from its two sides gave the structures before and after it. Those could stop at 0.05 eV/Å, so either may be a shelf and no true minimum.", "top_above_the_reactants_eV": {"rev-vdW-DF2": 0.8, "r²SCAN+rVV10": 0.91, "optB88-vdW": 0.7, "RPBE": 0.42, "range": "0.49 eV, 69% of their mean size (0.21 eV without RPBE)"}, "reaction_energy_eV": {"rev-vdW-DF2": -0.25, "r²SCAN+rVV10": -0.25, "optB88-vdW": -0.34, "RPBE": -0.48, "range": "0.23 eV, 70% of their mean size (0.09 eV without RPBE)", "signs": "agree"}, "rates": {"about": "By transition-state theory, at kT/h over the highest in free energy of the top and the two sides, with no tunnelling, diffusion or count of equivalent paths. Where two fragments meet, a constant is per site, and is to be multiplied by both coverages. The adsorbate's atoms vibrate harmonically on a rigid slab, with imaginary modes and those under 50 cm⁻¹ raised to that, which understates the entropy of what is loosely bound.", "°C": [200, 300, 400], "forward": {"rev-vdW-DF2_zero_point_change_to_the_top_eV": -0.08, "rev-vdW-DF2_prefactor_over_the_top_at_300_°C_per_s": "1.9e+13", "log10_rate_constant_per_s": {"rev-vdW-DF2": [5.6, 7.0, 7.9], "r²SCAN+rVV10": [4.4, 6.0, 7.1], "optB88-vdW": [6.7, 7.9, 8.7], "RPBE": [9.7, 10.3, 10.8], "range": [5.3, 4.3, 3.7], "range_without_RPBE": [2.3, 1.9, 1.6]}}, "backward": {"rev-vdW-DF2_zero_point_change_to_the_top_eV": -0.04, "rev-vdW-DF2_prefactor_over_the_top_at_300_°C_per_s": "4.9e+12", "log10_rate_constant_per_s": {"rev-vdW-DF2": [1.9, 3.8, 5.2], "r²SCAN+rVV10": [0.6, 2.8, 4.3], "optB88-vdW": [2.0, 3.9, 5.3], "RPBE": [3.5, 5.1, 6.3], "range": [2.9, 2.3, 2.0], "range_without_RPBE": [1.4, 1.1, 1.0]}}}, "in_rev-vdW-DF2": {"apart": {"MoO(acac)2(OH)*": "Mo to 6 Mo; C to 1 Mo (×4); O to 2 Mo (×3); C to 2 Mo (×2); O to 1 Mo (×2); O to 3 Mo", "MoO2(acac)2*": "Mo to 6 Mo; O to 2 Mo (×3); C to 1 Mo; C to 3 Mo; H to 1 Mo; C to 2 Mo; O to 3 Mo", "H*": "H to 2 Mo"}, "along_the_path": {"before": {"eV_against_the_top_on_the_structures_mesh": -0.5, "parting_O30–H31_Å": 0.98, "bonded": "Mo to 5 Mo; C to 1 Mo (×5); O to 2 Mo (×2); C to 2 Mo; O to 1 Mo (×4)"}, "top": {"eV_against_the_top_on_the_structures_mesh": 0.0, "parting_O30–H31_Å": 1.28, "bonded": "Mo to 5 Mo; C to 1 Mo (×5); O to 2 Mo (×2); C to 2 Mo; O to 1 Mo (×4); H to 1 Mo"}, "after": {"eV_against_the_top_on_the_structures_mesh": -1.54, "parting_O30–H31_Å": 3.39, "bonded": "Mo to 5 Mo; C to 1 Mo (×5); O to 2 Mo (×2); C to 2 Mo; O to 1 Mo (×4); H to 2 Mo"}}, "at_the_top": {"bonds_to_the_slab_Å": {"Mo1–Mo(s)": [2.66, 2.93, 2.95, 3.01, 3.03], "C6–Mo(s)": [2.29], "O7–Mo(s)": [2.12, 2.22], "C8–Mo(s)": [2.35], "C10–Mo(s)": [2.38, 2.57], "O15–Mo(s)": [2.06], "C20–Mo(s)": [2.32], "O21–Mo(s)": [2.09, 2.35], "C22–Mo(s)": [2.57], "C24–Mo(s)": [2.23], "O29–Mo(s)": [2.12], "O30–Mo(s)": [2.13], "H31–Mo(s)": [2.0], "O32–Mo(s)": [1.96]}, "own_bonds_Å": {"C2–C6": 1.5, "C6–O7": 1.38, "C6–C8": 1.41, "C8–C10": 1.45, "C10–C11": 1.51, "Mo1–O15": 2.23, "C10–O15": 1.43, "C16–C20": 1.51, "C20–O21": 1.37, "C20–C22": 1.41, "C22–C24": 1.47, "C24–C25": 1.51, "Mo1–O29": 2.2, "C24–O29": 1.38, "Mo1–O30": 1.92, "Mo1–O32": 1.87}, "bader_charge_e": -3.16, "bader_charges_e": {"Mo1": 1.4, "C2": 0.03, "C6": 0.41, "O7": -1.11, "C8": -0.12, "C10": 0.27, "C11": 0.04, "O15": -1.09, "C16": 0.02, "C20": 0.45, "O21": -1.09, "C22": -0.14, "C24": 0.39, "C25": 0.02, "O29": -1.09, "O30": -0.97, "O32": -0.98}, "work_function_eV": {"clean": 4.46, "with_it": 3.98}, "d_band_centre_of_the_bonded_atoms_when_clean_eV": -0.17, "largest_move_of_a_slab_atom_Å": 0.2, "wavenumbers_cm-1": "1419i 59 72 77 89 102 116 130 134 151 157 162 165 167 173 178 186 195 210 217 225 263 285 321 331 335 342 345 350 378 381 415 419 432 456 475 479 510 521 548 577 591 597 608 678 759 779 826 842 855 863 928 945 973 987 993 998 1002 1017 1057 1124 1164 1166 1192 1210 1232 1271 1333 1343 1352 1353 1355 1403 1405 1409 1412 1419 1419 1422 1442 1458 1460 2870 2900 2904 2910 2943 2952 2992 3000 3014 3018 3026 3048 3055 3066", "structure_Å": "Mo1 0.00 0.00 1.13; C2 6.85 -1.21 2.76; H3 7.20 -0.80 3.72; H4 6.54 -2.25 2.91; H5 7.71 -1.19 2.06; C6 5.71 -0.39 2.24; O7 5.97 0.87 1.74; C8 4.35 -0.73 2.42; H9 4.14 -1.76 2.73; C10 3.26 0.13 2.01; C11 3.17 1.55 2.51; H12 2.66 2.21 1.80; H13 4.18 1.93 2.70; H14 2.60 1.56 3.45; O15 2.01 -0.56 1.91; C16 -2.60 -6.31 2.76; H17 -3.31 -6.85 2.11; H18 -1.68 -6.90 2.83; H19 -3.06 -6.24 3.76; C20 -2.34 -4.91 2.24; O21 -3.43 -4.26 1.74; C22 -1.04 -4.37 2.34; H23 -0.36 -5.19 2.62; C24 -0.22 -3.16 2.32; C25 0.91 -3.14 3.33; H26 0.49 -3.02 4.35; H27 1.47 -4.09 3.30; H28 1.60 -2.32 3.14; O29 -0.70 -1.94 1.88; O30 -1.85 0.45 1.38; H31 -2.24 1.66 1.20; O32 0.55 1.78 1.30; Mo(s) -0.09 -0.63 -1.45; Mo(s) -2.13 0.97 -0.67; Mo(s) 0.32 2.37 -0.55; Mo(s) 0.08 -2.84 0.14; Mo(s) 2.48 -1.37 0.08; Mo(s) 4.75 -0.14 0.18; Mo(s) 7.22 1.28 0.07; Mo(s) -2.20 -4.19 0.05; Mo(s) -4.65 -5.41 0.09"}}, "notes": ["Whatever has over nine atoms other than H is in a wider cell than the rest. Each energy is taken against its own cell's clean slab."], "notes_on_the_results": {"doubts": ["The minimum just after the top lies 0.49 eV below the products apart, so the way back from there is that much higher."]}, "run_times": ["a search for a fragment's poses with the learned potential PET-MAD (131 atoms): 1,703 s on 16 vCPUs (AMD EPYC).", "a search for a step's saddles with the learned potential PET-MAD (131 atoms): 2,549 s on 16 vCPUs (AMD EPYC).", "rev-vdW-DF2 search for a saddle and its ends in our DFT code, with the learned potential PET-MAD choosing the steps, 2 runs (131 atoms): 1,937 to 4,517 s each on 16 vCPUs (Intel Xeon).", "rev-vdW-DF2 relaxation of a slab in our DFT code (99 atoms): 82 s on 16 vCPUs (AMD EPYC).", "rev-vdW-DF2 single point on a slab in our DFT code, with a search for lower electronic states, 3 runs (99 to 131 atoms): 55 to 924 s each on 16 vCPUs (AMD EPYC, Intel Xeon).", "r²SCAN+rVV10 single point on a slab in our DFT code, with a search for lower electronic states, 2 runs (99 to 131 atoms): 239 to 992 s each on 16 vCPUs (AMD EPYC, Intel Xeon).", "optB88-vdW single point on a slab in our DFT code, with a search for lower electronic states, 2 runs (99 to 131 atoms): 105 to 112 s each on 16 vCPUs (AMD EPYC, Intel Xeon).", "RPBE single point on a slab in our DFT code, with a search for lower electronic states, 2 runs (99 to 131 atoms): 40 to 72 s each on 16 vCPUs (AMD EPYC).", "searches for saddles and their ends with a learned potential, and not DFT (131 atoms): 22 s on one shared H100.", "rev-vdW-DF2 force constants of an adsorbate by finite differences in our DFT code, 6 runs (131 atoms): 1,497 to 5,601 s each on 16 vCPUs (AMD EPYC, Intel Xeon)."]}